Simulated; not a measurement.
{"formula": "La2Y2In3", "space_group": "Cmmm", "property": "relaxed structure and formation energy", "method": {"name": "r²SCAN", "program": "dft", "known_error": "On alloys and other crystals with few anions or none in our tests, it missed measured formation enthalpies by 0.05 eV per atom and volumes by 1.5% on average. Its competing phases and elements may have used any of our builds. Put on one zero, their energies agreed within 0.13 meV per atom in nine of ten, but about one magnetic run in fifty ended in another state."}, "notes": ["A learned potential took the relaxation's first steps, and DFT finished it. No distortion of lower symmetry was looked for, except any that an order of spins or orbitals brings, so the crystal may be unstable against one.", "The hull is built from a list of measured and predicted phases of these elements, in the same method. Most of those were relaxed by a learned potential and then loosely by DFT, which in a few left the potential's cell as it was.", "In our tests the cohesive energies of 22 transition metals missed by 0.4 eV per atom on average, and a compound carries its elements' errors in proportion.", "The states at the Fermi level are averaged over about 0.1 eV.", "A label such as In1 counts that element's sites, in the structure's order.", "The formation energy is relative to double hcp La, hcp Y (ferromagnetic in r²SCAN, unlike the real metal; the moments lower that metal by about 40 meV per Y atom) and tetragonal In.", "Our list of phases has no other structure of this formula, so none was compared."], "caution": "Some of these results are doubtful; see the notes after them.", "structure": {"cell": {"a": 3.55, "b": 33.27, "c": 3.537}, "sites": [["La", "4i", 0, 0.1958, 0], ["Y", "4i", 0, 0.0641, 0], ["In", "2c", 0.5, 0, 0.5], ["In", "4j", 0, 0.3718, 0.5]], "relaxed_in": "r²SCAN", "before_relaxation": {"source": "a calculated one from the Alexandria database", "space_group": "Cmmm", "cell": {"a": 3.575, "b": 32.804, "c": 3.553}, "sites": [["La", "4i", 0, 0.1968, 0], ["Y", "4i", 0, 0.0643, 0], ["In", "2c", 0.5, 0, 0.5], ["In", "4j", 0, 0.3711, 0.5]]}}, "values": {"formation_energy_eV_per_atom": -0.49, "energy_above_hull_meV_per_atom": 126, "cohesive_energy_eV_per_atom": 3.82, "band_gap_eV": 0.0, "states_at_fermi_level_per_eV_per_atom": 0.59, "unenhanced_sommerfeld_coefficient_mJ_per_K2_per_mol_of_atoms": 1.38, "density_g_per_cm3": 6.36, "volume_Å3_per_atom": 29.84, "magnetic_order": "antiferromagnetic", "kind_of_order_is_decided_in_this_method": false, "net_moment_μB_per_formula_unit": 0.0, "dimensions_of_bonding": 3, "is_polar": false, "nearest_neighbours_Å": {"Y–In": 3.29, "La–In": 3.37}, "neighbours": {"La": "4 In at 3.37 Å and 6 La (2 at 3.54, 2 at 3.55 and 2 at 4.02 Å)", "Y": "8 In at 3.29 Å and 4 Y (2 at 3.54 and 2 at 3.55 Å) [cuboctahedron]", "In1": "8 Y at 3.29 Å and 4 In (2 at 3.54 and 2 at 3.55 Å) [cuboctahedron]", "In2": "4 Y at 3.29 Å, 4 La at 3.37 Å and 4 In (2 at 3.54 and 2 at 3.55 Å) [cuboctahedron]"}, "lowest_mixture_of_other_formulas": [{"formula": "La2Y3In4", "space_group": "P2_1/c", "share_of_atoms": 0.75, "formation_energy_eV_per_atom": -0.635, "structure_is_by_analogy": true}, {"formula": "La5In3", "space_group": "I4/mcm", "share_of_atoms": 0.191, "formation_energy_eV_per_atom": -0.547, "structure_is_by_analogy": true}, {"formula": "Y3In2", "space_group": "I4/mcm", "share_of_atoms": 0.059, "formation_energy_eV_per_atom": -0.592, "structure_is_by_analogy": true}], "energy_above_that_mixture_meV_per_atom": 126}, "notes_on_the_results": {"notes": ["The magnetic order is undecided, since the lowest states are too close to rank with confidence. DFT often gives a metal weak moments that the real one lacks, so this one's may not be real."]}, "run_times": {"relaxation_and_ground_state": ["The learned potential PET-MAD, first guess at the structure, which DFT may not use (7 atoms): 12 s on 4 vCPUs (AMD EPYC).", "r²SCAN single point, 12 runs (7 atoms): from 17 s (180 k-points, light settings) to 91 s (180 k-points, spin-polarised, light settings) on 4 vCPUs, summing to 7.3 min.", "r²SCAN single point, 23 runs (spin-polarised): from 11 s (14 atoms, 90 k-points, light settings) to 56 s (14 atoms, 98 k-points, light settings) on 16 vCPUs, summing to 9.8 min.", "r²SCAN relaxation, 2 runs (7 atoms, spin-polarised): 31 s (216 k-points, 6 steps) and 95 s (400 k-points, 4 steps) on 16 vCPUs (Intel Xeon).", "r²SCAN single point with band energies (14 atoms, 200 k-points, bands at 163 k-points, spin-polarised): 38 s on 16 vCPUs (AMD EPYC).", "Together these used 3.8 vCPU-hours."]}}